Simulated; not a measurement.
{"formula": "NiPd2Zn3", "space_group": "P-3m1", "property": "Bader charges", "method": {"name": "r²SCAN, with Bader's analysis of the density", "program": "our DFT code", "known_error": "In our tests on over 100 crystals, our DFT code's and VASP's mean charges of an element differed by 0.01 e in the median, and by about 0.3 e at most, in perchlorates, where our DFT code's match a calculation with all the electrons."}, "notes": ["Sites are numbered by element in the order of the structure's list, and are given only where an element's atoms differ by 0.05 e or more.", "A Bader charge is not an oxidation state: in a salt it's usually smaller, and in an alloy it also counts how the atoms share the space.", "Our own script averages the atoms' charges, and gives any maximum of the density on a bond between two like atoms of a non-metal or metalloid to those atoms.", "Electrons between the atoms, as in an electride, count as an atom's unless the density has a maximum there."], "caution": "The crystal's structure or ground state is in some doubt; see the notes after the results.", "structure": {"cell": {"a": 4.21, "c": 10.332}, "sites": [["Ni", "2d", "1/3", "2/3", 0.1646], ["Pd", "1a", 0, 0, 0], ["Pd", "1b", 0, 0, 0.5], ["Pd", "2d", "1/3", "2/3", 0.6703], ["Zn", "2c", 0, 0, 0.2442], ["Zn", "2d", "1/3", "2/3", 0.4105], ["Zn", "2d", "1/3", "2/3", 0.918]], "relaxed_in": "r²SCAN", "starting_structure": "a calculated one from the Alexandria database"}, "values": {"mean_charges_e": {"Ni": -0.14, "Pd": -0.54, "Zn": 0.4}, "charges_of_unlike_sites_e": {"Pd1": -0.6, "Pd2": -0.46, "Pd3": -0.54, "Zn1": 0.4, "Zn2": 0.45, "Zn3": 0.37}, "mean_basin_volumes_Å3": {"Ni": 12.7, "Pd": 16.5, "Zn": 11.2}}, "ground_state": {"method": "r²SCAN", "program": "our DFT code", "energy_above_hull_meV_per_atom": 44, "magnetic_order": "none"}, "notes_on_the_results": {"notes": ["The remaining notes are on the crystal's structure and ground state.", "Another structure of this formula, one from Alexandria in space group P4/mmm, lies 28 meV per atom below the crystal."]}, "run_times": {"this_property": ["Our DFT code, r²SCAN single point with Bader charges (12 atoms, 576 k-points): 55 s on 4 vCPUs (Intel Xeon)."]}}